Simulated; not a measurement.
{"formula": "Ca2Al3Ge", "space_group": "R-3m", "property": "plasma frequency and Fermi velocity", "method": {"name": "r²SCAN", "program": "The DFT code and BoltzTraP2 26.3.1", "known_error": "In our tests on 28 metals, its plasma frequencies missed the measured ones by 13% in the median and were mostly too high, most of all in the magnets Fe and FeSn, at 1.7 and 2.6 times the measured."}, "notes": ["BoltzTraP2 interpolated the bands from 489 irreducible k-points. The sums over the Fermi surface are at 300 K, without spin–orbit coupling. The plasma frequency is Drude's, unscreened. All electrons are taken to have one mean free path λ, which isn't calculated. Correlations that make electrons heavier are left out."], "structure": {"cell": {"a": 5.512, "c": 14.13}, "sites": [["Ca", "6c", 0, 0, 0.3761], ["Al", "9d", 0.5, 0, 0.5], ["Ge", "3a", 0, 0, 0]], "relaxed_in": "r²SCAN", "starting_structure": "a calculated one from the Alexandria database"}, "values": {"plasma_frequency_eV": 4.87, "rms_fermi_velocity_1e5_m_per_s": 6.85, "resistivity_times_mean_free_path_1e-16_ohm_m2": 15.2, "lowest_plasma_frequency_eV": 4.65, "highest_plasma_frequency_eV": 4.97, "resistivity_times_mean_free_path_along_best_axis_1e-16_ohm_m2": 14.8, "resistivity_times_mean_free_path_along_worst_axis_1e-16_ohm_m2": 16.1}, "ground_state": {"method": "r²SCAN", "program": "dft", "energy_above_hull_meV_per_atom": 53, "magnetic_order": "none"}, "notes_on_the_results": {"notes": ["The plasma frequency is 4.97 eV in the ab plane and 4.65 along c, with a root mean square of 4.87. On their own k-mesh, these sums have 0.40 states per eV and atom at the Fermi level.", "The resistivity times λ is 14.8 × 10⁻¹⁶ Ω m² in the ab plane and 16.1 along c, with a harmonic mean of 15.2."]}, "run_times": {"this_property": ["r²SCAN single point with band energies, 2 runs (6 atoms, 7×7×7 k-mesh): 10 s (bands at 189 k-points) and 13 s (bands at 85 k-points) on 4 vCPUs.", "r²SCAN single point with band energies, 3 runs (6 atoms, 7×7×7 k-mesh): from 6 s (bands at 320 k-points) to 9 s (bands at 489 k-points) on 16 vCPUs (AMD EPYC), summing to 22 s.", "BoltzTraP2, band interpolation and Boltzmann transport, 3 runs (6 atoms, 4 bands): from 9 s (85 irreducible k-points) to 11 s (489 irreducible k-points) on 4 vCPUs (AMD EPYC), summing to 30 s.", "Together these used 9.4 vCPU-minutes."]}}